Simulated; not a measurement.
{"formula": "CuC2O2N2H10Cl2", "space_group": "P-1", "property": "orbital make-up of the electronic states", "method": {"name": "r²SCAN+rVV10, with Löwdin's projections of the states", "program": "our DFT code", "known_error": "In our tests on 61 crystals, our DFT code and VASP agreed within 0.05 eV on a centre and 1 point on a share nine times in ten, but another choice of orbitals often changes a share by 10 to 60% of itself, and typically moves a centre by 0.1 eV, or by 0.3 for an early metal's d and 0.7 for a metal's p."}, "notes": ["Our DFT code projects the states on free atoms' orbitals, made orthogonal by Löwdin's method, and our own script averages over energy, so counts and shares are approximate.", "A shell's centre is the mean energy of the middle 80% of its filled states, over all its element's atoms, and its marks are the means around their 10% and 90% points. Its count includes its share of the bonds, so a formally empty shell has one too.", "What a shell has below the lowest energy that is counted, as in the 2s bands of N, O and F, is left out, so its count can be short.", "Energies are from the valence-band top, and states are counted down to −12 eV. A shell may have gaps between its marks, so its centre is a mean and needn't be a level. Weight in a distant band can pull a mark far out, and the centre too.", "The shares of the highest filled and the lowest empty state are means over any states that are degenerate with them. Those within 0.3 eV can differ, since a flatter band nearby can outweigh that state.", "The rest of the states lies in shells that aren't named, such as most elements' outer s, or in no orbital, as between the atoms. Most metals' empty p shells aren't projected on, so their neighbours' counts and shares take in part of that weight.", "The remaining notes are on the crystal's structure and ground state.", "Without a U, the gap in r²SCAN+rVV10 of a compound with moments on an open d shell can be several times too narrow.", "r²SCAN+rVV10 can choose the wrong magnetic order, or give one to a crystal that really has none."], "values": {"filled_shells": {"N 2p": {"electrons_per_atom": 3.5, "centre_eV": -6.33, "lower_mark_eV": -8.6, "upper_mark_eV": -2.3}, "H 1s": {"electrons_per_atom": 0.5, "centre_eV": -5.64, "lower_mark_eV": -8.5, "upper_mark_eV": -2.1}, "Cu 3d": {"electrons_per_atom": 9.3, "centre_eV": -2.13, "lower_mark_eV": -3.8, "upper_mark_eV": -0.6}, "C 2p": {"electrons_per_atom": 3.0, "centre_eV": -5.56, "lower_mark_eV": -8.0, "upper_mark_eV": -3.0}, "O 2p": {"electrons_per_atom": 4.1, "centre_eV": -4.35, "lower_mark_eV": -8.2, "upper_mark_eV": -1.4}, "Cl 3p": {"electrons_per_atom": 5.6, "centre_eV": -1.95, "lower_mark_eV": -3.6, "upper_mark_eV": -0.6}}, "shares_within_0.3_eV_of_the_valence_band_top_percent": {"Cl 3p": 41, "Cu 3d": 40, "N 2p": 11, "O 2p": 1, "C 2p": 1, "H 1s": 1, "the rest": 4}, "shares_within_0.3_eV_of_the_conduction_band_bottom_percent": {"Cu 3d": 54, "Cl 3p": 23, "N 2p": 14, "O 2p": 1, "H 1s": 1, "C 2p": 1, "the rest": 7}, "shares_of_the_highest_filled_state_percent": {"Cl 3p": 50, "Cu 3d": 42, "N 2p": 4, "O 2p": 1, "C 2p": 1, "the rest": 2}, "shares_of_the_lowest_empty_state_percent": {"Cu 3d": 55, "Cl 3p": 22, "N 2p": 13, "O 2p": 1, "H 1s": 1, "C 2p": 1, "the rest": 7}}, "structure": {"cell": {"a": 3.737, "b": 5.561, "c": 8.627, "alpha": 99.93, "beta": 98.71, "gamma": 90.98}, "sites": [["N", "2i", 0.0082, 0.1938, 0.8265], ["H", "2i", 0.0156, 0.6238, 0.1314], ["H", "2i", 0.1035, 0.2311, 0.5422], ["H", "2i", 0.1828, 0.5333, 0.3853], ["H", "2i", 0.2594, 0.1741, 0.7922], ["H", "2i", 0.3655, 0.7871, 0.537], ["Cu", "1a", 0, 0, 0], ["C", "2i", 0.1669, 0.7284, 0.4301], ["O", "2i", 0.2524, 0.8676, 0.3142], ["Cl", "2i", 0.4593, 0.2768, 0.1359]], "relaxed_in": "r²SCAN+rVV10", "starting_structure": "a measured one from the Crystallography Open Database"}, "ground_state": {"method": "r²SCAN+rVV10", "program": "our DFT code", "energy_above_hull_meV_per_atom": 370, "magnetic_order": "antiferromagnetic"}, "run_times": {"this_property": ["Our DFT code, r²SCAN+rVV10 single point with density of states (38 atoms, 63 k-points, 630-point k-mesh for the density of states, spin-polarised): 86 s on 16 vCPUs (AMD EPYC)."]}}